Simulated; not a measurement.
{"fragment": "MoO2Cl", "formula": "MoO2Cl", "covered_by": "Si*, 24 in the cell, or 17.7 a nm²", "face": "Mo₃Si(110)", "about": "Part of a network of reactions for the thermal atomic layer deposition of Mo3Si on itself. The slab was cut from the crystal at rev-vdW-DF2's lattice (a = 4.891 Å), and is 6.7 Å thick, with its lowest 44% of atoms held and Si outermost. In rev-vdW-DF2 it had the lowest surface energy of 15 endings of 5 low-index faces that aren't polar, each in its smallest cell, at chemical potentials midway between those of the film's equilibria with its two neighbouring solids. In rev-vdW-DF2's tests of this slab with Cl, CO and an adatom, a finer k-mesh than the energies' moved an energy of adsorption by up to 0.008 eV (0.5%), a wider cell (where the site was the same) by 0.005 eV (0.3%), and more held layers by 0.05 eV (3.1%), where the percentages are of those energies' mean size.", "method": "Plane-wave PAW DFT in our DFT code. rev-vdW-DF2 made the structures and vibrations, from starts that learned potentials proposed, and r²SCAN+rVV10, optB88-vdW and RPBE are single points on those structures. optB88-vdW is close kin to rev-vdW-DF2, so their agreement shows little. RPBE has no dispersion, so it binds large fragments too weakly, to the slab and to each other. A star marks what is adsorbed. Energies are electronic, with no zero-point energy unless they say so. PET-MAD ran with D3 dispersion. The slab is Mo48Si24, with its lowest 32 atoms held, in a cell of 1.35 nm² by 25 Å, with a dipole correction. Its k-mesh is 2×2 shifted for structures and 3×3 shifted for energies, which are extrapolated from a Gaussian smearing of 0.2 eV. Each energy had a search for lower electronic states. rev-vdW-DF2's also tested for a magnet, and the other methods have spin only where it found one. In a bond or a structure the slab's atoms are marked (s) and the layer's (l), and z is from the slab's highest atom under the layer alone. Atoms count as bonded within 1.22 times the sum of their covalent radii plus 0.1 Å, and hollows of different stacking aren't told apart. Wavenumbers are with the slab held still, so by the reduced mass the stretch of a bond to one of its atoms is too low, by up to about half where that atom is much the lighter. The layer is held still too, so the stretch of a heavy atom's bond to one of its light atoms can be several times too low. The layer serves as the surface. Its atoms stay near their places in the lowest arrangement found in which all touch the slab, and none of the slab's moves by over about 1.8 Å. Each energy is taken against that layer alone. Whatever the equation names is added to the whole layer. Whether such a layer would form, or last at a process's temperature, isn't tested here.", "the_layer_alone_in_rev-vdW-DF2": {"copies_by_their_bonds": {"Si to 1 Si": 7, "Si to 3 Mo and 2 Si": 5, "Si to 2 Mo and 2 Si": 4, "Si to 1 Mo": 3, "Si to 2 Mo and 1 Si": 2, "Si to 3 Mo and 1 Si": 2, "Si to 3 Mo and 3 Si": 1}, "contacts_of_bonding_length_between_copies": {"Si–Si": 40}}, "known_errors": ["Against 9 binding energies of H, O and small molecules on Ru, Rh and Ir, derived from measurements, the mean absolute error was 0.33 eV (29% of the mean size) in rev-vdW-DF2, 0.49 (43%) in r²SCAN+rVV10, 0.33 (29%) in optB88-vdW and 0.29 (25%) in RPBE. In rev-vdW-DF2, all of them were too strong. RPBE's error is mostly that of NH₃ and two alkanes, which it binds too weakly or not at all. In rev-vdW-DF2, 7 differences between them of over 0.2 eV (0.61 on average) were 25% off, and 100% had the right sign. So rev-vdW-DF2 missed our pass mark (0.2 eV and 25%, with differences under 50% off and 85% right in sign). Trends between faces are barely tested. No measured case had a halogen, a precursor or a large ligand, or was on Mo or a compound.", "In all 26 whole reactions that were checked against tabulated enthalpies (of metal halides, carbonyls and RuO₄), all four methods put the way from the gaseous precursor to the film too far uphill, by a mean 1.6 to 1.9 eV a molecule (47% to 57% of the mean size). Their spread doesn't show this error, and how it's shared among the steps is unknown.", "That check is of clean faces. Among spectators only two values were checked, water's binding among O on Ru and CO's barrier to burning among O on Rh (with 0.44 of a layer, against the measured 0.5), and the mean absolute error was 0.18 eV (20% of the mean size) in rev-vdW-DF2, 0.33 (37%) in r²SCAN+rVV10, 0.18 (21%) in optB88-vdW and 0.27 (30%) in RPBE. These are too few for a pass.", "A lower arrangement may exist. A fragment that is no step's reactant has seldom had such a start.", "Of 161 random states and tops on covered faces, a search twice as long from another seed found one lower by over 0.1 eV for 29 (18%), by 1.12 eV at most, and only a higher one for 25. It found one for 1 of the 2 that had none.", "In 14 random cases with no spin in the narrower cells, VASP's r²SCAN+rVV10 gave the saddles' heights over their two ends within 0.008 eV of this program's on average (1.0% of their mean size), and 0.04 eV at worst."], "search": "The learned potential PET-MAD relaxed 112 starts, and then 64 changes to the lowest. Another learned potential relaxed the lowest again, with more starts. DFT relaxed 5 of the proposed structures.", "reaction": "MoO2Cl(g) → MoO2Cl*", "its_energy_eV": {"covered": {"rev-vdW-DF2": -3.65, "r²SCAN+rVV10": -4.09, "optB88-vdW": -3.58, "RPBE": -2.28, "range": "1.81 eV, 53% of their mean size (0.51 eV without RPBE)", "signs": "agree"}, "clean": {"rev-vdW-DF2": -4.31, "r²SCAN+rVV10": -4.52, "optB88-vdW": -4.26, "RPBE": -2.93}}, "rise_from_the_clean_face_eV": {"rev-vdW-DF2": 0.66, "r²SCAN+rVV10": 0.43, "optB88-vdW": 0.68, "RPBE": 0.65, "range": "0.25 eV, 41% of their mean size (0.25 eV without RPBE)", "signs": "agree"}, "in_rev-vdW-DF2": {"bonded": "Mo to 6 Si; O to 1 Si; O to 2 Si", "bonded_on_the_clean_face": "Mo to 3 Mo and 2 Si; O to 1 Mo and 1 Si; O to 1 Si", "bonds_to_the_slab_Å": {"Mo1–Si(l)": [2.51, 2.54, 2.57, 2.58, 2.58, 3.14], "O3–Si(l)": [1.62], "O4–Si(l)": [1.75, 1.77]}, "own_bonds_Å": {"Mo1–Cl2": 2.3, "Mo1–O3": 2.1, "Mo1–O4": 2.42}, "bader_charge_e": -2.46, "bader_charges_e": {"Mo1": 0.94, "Cl2": -0.47, "O3": -1.37, "O4": -1.55}, "work_function_eV": {"the_layer_alone": 4.65, "with_it": 5.19}, "structure_Å": "Mo1 0.00 0.00 2.99; Cl2 0.49 0.33 5.22; O3 -1.19 -1.59 3.67; O4 1.44 1.91 2.59; Si(l) 1.64 -1.80 2.39; Si(l) 0.03 2.13 1.53; Si(l) -2.17 1.20 2.43; Si(l) -0.76 -1.11 0.79; Si(l) 2.10 0.60 1.64; Si(l) -2.09 -2.29 2.53"}, "run_times": ["a search for a fragment's layers with the learned potential PET-MAD (104 atoms): 2,033 s on 16 vCPUs (AMD EPYC).", "anneals by molecular dynamics, and relaxations with a learned potential, and not DFT (96 atoms): 96 s on one shared H100.", "relaxations with a learned potential, and not DFT, 2 runs (96 to 100 atoms): 3 to 18 s each on one shared H100.", "rev-vdW-DF2 relaxation of a slab in our DFT code, 10 runs (96 to 100 atoms): 106 to 495 s each on 16 vCPUs (AMD EPYC, Intel Xeon).", "rev-vdW-DF2 single point on a slab in our DFT code, with a search for lower electronic states, 5 runs (96 to 100 atoms): 51 to 782 s each on 16 vCPUs (AMD EPYC, Intel Xeon).", "a search for a fragment's poses with the learned potential PET-MAD (100 atoms): 680 s on 16 vCPUs (Intel Xeon).", "r²SCAN+rVV10 single point on a slab in our DFT code, with a search for lower electronic states, 2 runs (96 to 100 atoms): 168 to 280 s each on 16 vCPUs (AMD EPYC).", "optB88-vdW single point on a slab in our DFT code, with a search for lower electronic states, 2 runs (96 to 100 atoms): 88 to 125 s each on 16 vCPUs (AMD EPYC, Intel Xeon).", "RPBE single point on a slab in our DFT code, with a search for lower electronic states, 2 runs (96 to 100 atoms): 53 to 63 s each on 16 vCPUs (AMD EPYC, Intel Xeon).", "rev-vdW-DF2 force constants of an adsorbate by finite differences in our DFT code (100 atoms): 449 s on 16 vCPUs (AMD EPYC)."]}